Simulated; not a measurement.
{"formula": "CuSbSe2", "space_group": "Pnma", "property": "point defect", "of": {"defect": "Cu on Sb's site"}, "method": {"name": "r²SCAN+rVV10 supercell at one k-point, searched from several starting structures in PBEsol, corrected for its size, and set against HSE06's band edges", "program": "VASP 6.6.1, with our DFT code for the band edges and the permittivity, and pydefect 0.10.1 for the correction", "known_error": "This sort of defect wasn't checked systematically, but donors' levels deeper than 0.1 eV were 0.4 eV from measured ones on average, and anion vacancies' 0.6 eV; formation energies were 0.5 eV off for Schottky and Frenkel pairs, nearly all in halides, and a like calculation of neutral oxygen vacancies was 0.8 eV off."}, "notes": ["Charges from 0 to −4 were calculated, in a supercell of 64 atoms whose images lie 10.2 Å apart. There, at one mean-value k-point, away from Γ, VASP relaxed 16 defect structures with PBEsol, and then, with r²SCAN+rVV10, the best at each charge that the defect held. A relaxation stops, often at its first step in the second functional, once it is predicted to gain under 4 meV more in the first or 8 meV in the second, and that gain is counted. One that runs out of steps may have up to 50 meV left. The size correction (after Kumagai and Oba) uses a static permittivity of 16 to 55 by axis.", "Where Cu has a partly filled d or f shell, its levels are less sure, since r²SCAN misplaces such a shell.", "Only the nearest neighbours are listed, so longer bonds may be left out.", "The remaining notes are on the crystal's structure and ground state.", "r²SCAN+rVV10 puts Cu's and Ag's filled d levels too high, so such a compound's gap is typically 0.6 to 1.1 eV too narrow, and can close."], "caution": "Some of these results are doubtful; see the notes after them.", "structure": {"cell": {"a": 6.347, "b": 3.969, "c": 14.923}, "sites": [["Cu", "4c", 0.2462, 0.25, 0.1716], ["Sb", "4c", 0.2749, 0.25, 0.9404], ["Se", "4c", 0.1213, 0.25, 0.3236], ["Se", "4c", 0.3756, 0.25, 0.5972]], "relaxed_in": "r²SCAN+rVV10", "starting_structure": "a calculated one from the Materials Project"}, "values": {"host_band_gap_eV": 1.21, "stable_charges": [0, -1, -2, -4], "further_charges_may_be_stable": true, "transition_levels": [{"charges": "0/-1", "above_valence_band_eV": null, "below_conduction_band_eV": null}, {"charges": "-1/-2", "above_valence_band_eV": 0.17, "below_conduction_band_eV": 1.04}, {"charges": "-2/-4", "above_valence_band_eV": 0.81, "below_conduction_band_eV": 0.4}], "formation_energy_with_fermi_level_at_valence_band_top_eV": {"0": null, "-1": 1.25, "-2": 1.42, "-4": 3.04}, "formation_energy_with_fermi_level_in_mid_gap_eV": 0.22, "growth_for_these_energies": {"favours_the_defect": "most", "chemical_potentials_from_elements_at_0_K_eV": {"Cu": -0.14, "Sb": -0.34}, "in_equilibrium_with": ["solid Cu₃Se₂ from the Materials Project", "solid Sb₂Se₃ from the Materials Project"]}, "opposite_growth": {"chemical_potentials_from_elements_at_0_K_eV": {"Cu": -0.02, "Sb": 0.0}, "in_equilibrium_with": ["elemental Sb", "solid Sb₂Se₃ from the Materials Project"], "adds_to_formation_energy_eV": 0.23}, "unpaired_electrons": {"-1": 1, "-2": 0, "-4": 0}}, "ground_state": {"method": "r²SCAN+rVV10", "program": "our DFT code", "energy_above_hull_meV_per_atom": 0, "magnetic_order": "none"}, "notes_on_the_results": {"notes": ["Aligned by the mean electrostatic potential, HSE06's valence-band top lies 0.41 eV below r²SCAN+rVV10's, and its conduction-band bottom 0.09 eV above r²SCAN+rVV10's, whose gap is 0.70 eV with the supercell's settings. These values leave out spin–orbit coupling, which narrows the ground state's gap by 0.04 eV. Unless it is said below, a deep level stays put while those edges move, so its depth changes by that edge's shift.", "The level (0/−1) isn't given: a further hole may well be held like the one before it, but this method can't show how deeply. The level (−2/−4) is where those two charges cross, but the charge −3 may be stable between them, since no state was found that holds its hole, but with a calculated band mass of 1.2 free-electron masses that would be bound too tightly for a hydrogen-like model. The charge of −2 may not be stable at all, since the state at a charge of −3 may lie lower. It isn't known whether the defect can turn positive. At a charge of −1 the hole has a wide orbital made of the band's own states, so that hole's energy is counted from the valence-band top, and moves with it from r²SCAN to HSE06.", "At a charge of −2, it has 3 Se at 2.30 to 2.34 Å, where Sb had 3 Se at 2.60 to 2.72 Å, and lies 1.1 Å off the site. At a charge of −1, with one unpaired electron, it has 3 Se at 2.31 to 2.34 Å, where Sb had 3 Se at 2.60 to 2.72 Å, and lies 1.1 Å off the site. At a charge of −4, it has 3 Se at 2.33 Å, where Sb had 3 Se at 2.60 to 2.72 Å, and lies 1.1 Å off the site.", "The following capture's numbers are only for information, and aren't settled, since a carrier has a wide orbital, which so small a cell confines. At a charge of −1 the defect can capture an electron from the conduction-band bottom, which frees 1.04 eV. The atoms then move, by 1.6 amu^½ Å in mass-weighted distance, and give 0.08 eV to phonons, so the emission peaks at 0.96 eV. Of that relaxation, 0.06 eV is the correction for the cell's size, mostly for the ions' polarisation beyond it. The motion and its forces are only those within the cell. They relax too little within the cell for the phonons' energy to be told from noise, but by a classical estimate the band is 0.15 eV wide at half its height at 300 K. As it came, that energy is 14 meV, for a Huang–Rhys factor of 5.8, which is only for information. The two states' parabolas cross 2.8 eV up, which is the classical barrier to capture without light. Any error in HSE06's gap passes into these energies.", "These further numbers aren't settled. With a calculated band mass of 1.2 free-electron masses, a hydrogen-like model would bind the hole at a charge of −3 by roughly 0.39 eV, though it doesn't hold for so tight an orbit.", "These numbers aren't settled, and are only for information. With the Fermi level at the valence-band top, the formation energy came out at 1.23 eV or less at a charge of 0. A bound isn't a run's energy, but that of the next charge with a weakly bound carrier added.", "With the Fermi level less than 0.50 eV below the conduction-band bottom its energy is below zero, so it would form until it had pushed the Fermi level back."]}, "run_times": {"this_property": ["Our DFT code, r²SCAN single point, 2 runs (16 atoms): 11 s (24 k-points) and 31 s (112 k-points) on 4 vCPUs (AMD EPYC).", "Our DFT code, r²SCAN single point with band energies, 3 runs (16 atoms, 72 k-points): from 9 s (bands at 32 k-points) to 17 s (bands at 95 k-points) on 16 vCPUs (AMD EPYC), summing to 36 s.", "Our DFT code, r²SCAN single point with band energies, 2 runs (16 atoms): 22 s (72 k-points, bands at 6 k-points) and 24 s (64 k-points, bands at 4 k-points) on 4 vCPUs (AMD EPYC).", "Our DFT code, HSE06 single point with band energies (16 atoms, 64 k-points, bands at 3 k-points): 3.3 min on 32 vCPUs (AMD EPYC).", "Our DFT code, HSE06 single point (16 atoms, 64 k-points): 2.2 min on 32 vCPUs (AMD EPYC).", "Our DFT code, r²SCAN DFPT Γ-point phonons, permittivity and Born charges with their ground state (16 atoms, 72 k-points, 200-point k-mesh for the density and further k-points of its own for the field's response): 6.0 min on 16 vCPUs (AMD EPYC).", "pydefect, finite-size charge corrections, 18 runs: 2 to 3 s each on 4 vCPUs (AMD EPYC), summing to 53 s.", "Its runs, timed or not, include those on the perfect crystal, and any on an element, but not those behind its hull of competing phases."]}}